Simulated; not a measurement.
{"property": "how strain changes a hop's barrier", "host": "zinc-blende ZnTe", "formula": "ZnTe", "defect": "Sn on a site of Zn paired with a vacancy of Zn", "symbol": "Sn_Zn–v_Zn", "method": "Plane-wave PAW DFT, in a supercell of 256 sites with one k-point away from Γ, Gaussian smearing of 0.01 eV and no symmetry, at 0 K and without vibrations, dispersion or spin–orbit coupling. The starts are the lowest form and the highest saddle of the lowest path for long-range travel that a search with elastic bands had found in r²SCAN, without strain and with an older build. That path keeps the vacancy within 6.0 Å of the guest. r²SCAN relaxed the atoms to 0.005 eV/Å without strain, and to 0.01 at each strain of the series. The saddle, to twice those forces, came from a minimum-mode search that tested its curvature and order once but not its ends, and was mostly followed by relaxations across that mode and our own Newton steps along it. HSE06 and PBEsol each moved the atoms again, without strain. Each method has its own lattice and elastic constants, and its cutoff's middle is 450 eV in r²SCAN, 390 eV in HSE06 and 390 eV in PBEsol. Each relaxed cell was searched for lower electronic states. A strained one starts from the unstrained structure and magnetic order, so another form may come lower under strain. Dipoles come from the stress less the perfect supercell's, averaged over the defect's own symmetry.", "known_error": "This kind missed its check against measurements. The main methods missed five measured migration volumes, all small, by 93% of their mean size on average. Only one was in a host with a gap, germanium, where r²SCAN has the right sign but over twice the size. No saddle's anisotropy was checked. A migration volume can depend on the supercell's size, mostly in oxides and Ge. In r²SCAN a larger supercell changed 13 of 77 migration volumes by over 10% and 0.5 Å³, with a median of 19% among those. Ten of them were among the 32 in oxides, and two among the five in Ge.", "definitions": "Strain and stress are positive in tension. The conventional cell's a lies along x and its b in the plane of x and y, and tensors are listed as xx, yy, zz, yz, xz and xy. The elastic dipole is minus the formation energy's slope in the strain, with the atoms' chemical potentials fixed. The relaxation volume is that energy's slope in the pressure, where 1 Å³ is 6.24 meV/GPa. It's the crystal's change of volume at a fixed number of sites. An atom's listed neighbours are only its nearest, and may leave out bonds that are over about a tenth longer. So these volumes and the series leave out the new site that a vacancy's atom may take elsewhere, which its formation volume and enthalpy would include. The barrier is the saddle's energy over the lowest form's, which needn't lie beside it, and leaves out the defect's formation. The migration dipole is the saddle's less the mean over the lowest form's orientations, and a positive migration volume means that pressure raises the barrier. Under biaxial strain the crystal is a film on the named plane with a free face, and under uniaxial stress a bar along the named direction with free sides, both by linear elasticity. Slopes are for the printed orientation under each equivalent plane or direction. The series takes at each sign the one that lowers the energy most, as if the defect could turn, and does so for the form and the saddle separately, so it gives the easiest copy of this hop, which needn't be enough for long-range travel. The barrier's slopes hold only while a strain splits the lowest form's orientations by less than kT.", "notes": ["Another saddle on the path lay within 0.15 eV of this one, and could become the highest under strain.", "This charge needn't be the stable one at a given Fermi level.", "The test that the saddle is of first order didn't settle."], "host_crystal": {"space_group": "F-43m", "a_b_c_Å": {"r²SCAN": [6.114, 6.114, 6.114], "HSE06": [6.146, 6.146, 6.146], "PBEsol": [6.066, 6.066, 6.066]}, "volume_per_atom_Å3": {"r²SCAN": 28.57, "HSE06": 29.02, "PBEsol": 27.9}, "bulk_modulus_GPa": {"r²SCAN": 50, "HSE06": 48, "PBEsol": 50}, "elastic_constants_in_r²SCAN_GPa": {"C11": 72, "C12": 39, "C44": 34}, "band_gap_eV": {"r²SCAN": 1.8, "HSE06": 2.16, "PBEsol": 1.24}, "gap_under_pressure_meV_per_GPa": {"r²SCAN": 101.0, "HSE06": 109.3, "PBEsol": 94.1}}, "lowest_form": {"charge": 0, "net_spin_μB": 0, "structure_in_r²SCAN": {"point_group_within_0.04_Å": "m", "in_words": "One Sn has 4 Te at 2.75 to 2.82 Å, and lies on a site of Zn, which in the perfect crystal has 4 neighbours at a mean 2.65 Å. A site of Zn, which in the perfect crystal has 4 neighbours at a mean 2.65 Å, is empty, with 4 Te at 2.41 to 2.48 Å from its middle.", "nearest_atoms_Å": ["Sn -1.50 -1.50 -0.04", "Te 0.17 0.17 -1.46", "Te 2.92 2.92 -1.42", "Te 2.95 0.09 1.46", "Te 0.09 2.95 1.46", "Te 0.06 -3.13 1.64", "Te -3.13 0.06 1.64", "Te -3.17 -3.17 -1.57"]}, "Bader_charges_and_volumes_in_r²SCAN": "Sn +0.80 e and 26.5 Å³; the perfect host's Te -0.61 e and 40.1 Å³; the perfect host's Zn +0.61 e and 17.0 Å³", "elastic_dipole_eV": {"r²SCAN": [0.2, 0.2, 0.5, -0.3, -0.3, -0.1], "HSE06": [-0.2, -0.2, 0.0, -0.2, -0.2, 0.0], "PBEsol": [-1.6, -1.6, -1.0, -0.4, -0.4, -0.4]}, "relaxation_volume_Å3": {"r²SCAN": 1.0, "HSE06": -0.4, "PBEsol": -4.5}}, "saddle": {"charge": 0, "net_spin_μB": 0, "structure_in_r²SCAN": {"point_group_within_0.04_Å": "m", "in_words": "One Sn has 4 Te at 2.71 to 2.80 Å, and lies on a site of Zn, which in the perfect crystal has 4 neighbours at a mean 2.65 Å. One Zn lies between the sites, with 1 Te at 2.61 Å and 4 Te at 2.89 to 2.98 Å. A site of Zn, which in the perfect crystal has 4 neighbours at a mean 2.65 Å, is empty, with 3 Te at 2.43 to 2.56 Å and 1 Te at 2.74 Å from its middle. A second has the same distances.", "nearest_atoms_Å": ["Sn -2.55 -1.12 1.12", "Zn 1.46 0.34 -0.34", "Te -0.86 3.33 2.53", "Te -0.86 -2.53 -3.33", "Te 2.06 3.26 -0.40", "Te 2.06 0.40 -3.26", "Te 2.08 -2.49 -0.38", "Te 2.08 0.38 2.49", "Te -1.13 0.51 -0.51", "Te -4.15 -2.77 -0.48", "Te -0.93 -2.73 2.73", "Te -4.15 0.48 2.77"]}, "Bader_charges_and_volumes_in_r²SCAN": "Sn +0.83 e and 26.1 Å³; Zn +0.72 e and 15.6 Å³", "elastic_dipole_eV": {"r²SCAN": [2.9, -2.5, -2.5, -1.3, 0.1, -0.1], "HSE06": [2.4, -3.0, -3.0, -1.3, 0.1, -0.1], "PBEsol": [0.9, -4.0, -4.0, -1.4, 0.1, -0.1]}, "relaxation_volume_Å3": {"r²SCAN": -2.2, "HSE06": -4.2, "PBEsol": -7.5}}, "hop": {"largest_moves_between_its_ends": "Zn by (0.0, 3.1, 3.1) Å", "barrier_eV": {"r²SCAN": 1.41, "HSE06": 1.4, "PBEsol": 1.33}, "migration_dipole_eV": {"r²SCAN": [2.6, -2.8, -2.8, -1.3, 0.1, -0.1], "HSE06": [2.5, -2.9, -2.9, -1.3, 0.1, -0.1], "PBEsol": [2.4, -2.6, -2.6, -1.4, 0.1, -0.1]}, "migration_volume_Å3": {"r²SCAN": -3.2, "HSE06": -3.8, "PBEsol": -2.9}, "slopes_of_the_barrier": {"meV_per_%_of_biaxial_strain": {"(0 0 1), (0 1 0)": {"r²SCAN": -28, "HSE06": -27, "PBEsol": -27}, "(1 0 0)": {"r²SCAN": 84, "HSE06": 85, "PBEsol": 78}}, "meV_per_%_of_strain_under_uniaxial_stress": {"[1 1 0], [1 0 -1]": {"r²SCAN": -13, "HSE06": -13, "PBEsol": -12}, "[1 -1 0], [1 0 1]": {"r²SCAN": -15, "HSE06": -14, "PBEsol": -14}, "[0 1 1]": {"r²SCAN": 54, "HSE06": 55, "PBEsol": 53}, "[0 1 -1]": {"r²SCAN": 29, "HSE06": 29, "PBEsol": 24}}}, "classical_rates_with_an_assumed_prefactor_of_1e13_per_s": {"at_400_°C": {"log10_of_hops_per_s": {"r²SCAN": 2.5, "HSE06": 2.5, "PBEsol": 3.0}, "factor_at_1_GPa_of_pressure": {"r²SCAN": 1.4, "HSE06": 1.5, "PBEsol": 1.4}, "range_of_the_methods_in_decades": 0.6}}}, "agreement_of_the_methods": "Each of the defect's volumes and slopes has 3 methods. Of the 9 that aren't close to zero, they differ on the sign of 1 (the volume of the lowest form), and their range is a median 9% of the largest size.", "series_in_r²SCAN": {"hydrostatic_pressure": {"volume_change_%": [-1.5, 0.0, 1.5], "pressure_GPa": [0.77, 0.0, -0.72], "lowest_form": {"change_in_formation_energy_meV": [-1, 0, -10], "mean_distance_from_Sn_to_its_4_nearest_Te_Å": [2.789, 2.797, 2.805], "mean_distance_from_an_empty_site_of_Zn_to_its_neighbours_Å": [2.424, 2.461, 2.498]}, "saddle": {"change_in_formation_energy_meV": [-17, 0, 4], "mean_distance_from_Sn_to_its_4_nearest_Te_Å": [2.769, 2.778, 2.787], "mean_distance_from_an_empty_site_of_Zn_to_its_neighbours_less_any_that_has_left_its_site_Å": [2.539, 2.567, 2.595]}, "barrier_eV": [1.393, 1.409, 1.423]}, "biaxial_strain_on_(0 0 1)_unless_another_is_named": {"strain_%": [-2.0, -1.0, 0.0, 1.0, 2.0], "stress_GPa": [-1.47, -0.71, 0.0, 0.66, 1.27], "volume_change_per_unit_strain": 0.91, "lowest_form": {"plane": ["(0 0 1)", "(0 0 1)", null, "(0 1 0)", "(0 1 0)"], "change_in_formation_energy_meV": [-23, -6, 0, -9, -27], "mean_distance_from_Sn_to_its_4_nearest_Te_Å": [2.792, 2.794, 2.797, 2.803, 2.809], "mean_distance_from_an_empty_site_of_Zn_to_its_neighbours_Å": [2.415, 2.437, 2.461, 2.484, 2.508]}, "saddle": {"plane": ["(1 0 0)", "(1 0 0)", null, "(0 0 1)", "(0 0 1)"], "change_in_formation_energy_meV": [-186, -87, 0, -48, -123], "mean_distance_from_Sn_to_its_4_nearest_Te_Å": [2.767, 2.772, 2.778, 2.784, 2.79], "mean_distance_from_an_empty_site_of_Zn_to_its_neighbours_less_any_that_has_left_its_site_Å": [2.54, 2.553, 2.567, 2.589, 2.611]}, "barrier_eV": [1.247, 1.328, 1.409, 1.371, 1.313]}, "uniaxial_stress_along_[1 1 0]_unless_another_is_named": {"strain_%": [-1.0, 0.0, 1.0], "stress_GPa": [-0.69, 0.0, 0.66], "volume_change_per_unit_strain": 0.45, "lowest_form": {"direction": ["[1 1 0]", null, "[1 0 -1]"], "change_in_formation_energy_meV": [-4, 0, -7], "mean_distance_from_Sn_to_its_4_nearest_Te_Å": [2.797, 2.797, 2.8], "mean_distance_from_an_empty_site_of_Zn_to_its_neighbours_Å": [2.449, 2.461, 2.471]}, "saddle": {"direction": ["[0 1 1]", null, "[1 -1 0]"], "change_in_formation_energy_meV": [-56, 0, -22], "mean_distance_from_Sn_to_its_4_nearest_Te_Å": [2.775, 2.778, 2.781], "mean_distance_from_an_empty_site_of_Zn_to_its_neighbours_less_any_that_has_left_its_site_Å": [2.558, 2.567, 2.577]}, "barrier_eV": [1.358, 1.409, 1.394]}}, "run_times": ["r²SCAN relaxation and search for lower states of the perfect supercell, in the DFT code (256 atoms): 494 s on 32 vCPUs (AMD EPYC).", "r²SCAN relaxation and search for lower states, in the DFT code (255 atoms): 679 s on 32 vCPUs (AMD EPYC 9755).", "r²SCAN relaxations and searches for lower states under strain of the perfect supercell, in the DFT code, 8 runs (256 atoms): 1,006 to 2,238 s each on 32 vCPUs (AMD EPYC 9755, Intel Xeon 6975P-C).", "r²SCAN relaxations and searches for lower states under strain, in the DFT code (255 atoms): 4,566 s on 32 vCPUs (Intel Xeon 6975P-C).", "r²SCAN saddle search and search for lower states, in the DFT code (255 atoms): 4,402 s on 32 vCPUs (AMD EPYC 9755).", "r²SCAN saddle searches and searches for lower states under strain, in the DFT code (255 atoms): 8,789 s on 32 vCPUs (Intel Xeon 6975P-C).", "HSE06 relaxation and search for lower states of the perfect supercell, in the DFT code (256 atoms): 110 s on one H100.", "HSE06 relaxation and search for lower states, in the DFT code (255 atoms): 131 s on one H100.", "HSE06 saddle search and search for lower states, in the DFT code (255 atoms): 119 s on one H100.", "PBEsol relaxation and search for lower states of the perfect supercell, in the DFT code (256 atoms): 418 s on 32 vCPUs (AMD EPYC 9755).", "PBEsol relaxation and search for lower states, in the DFT code (255 atoms): 633 s on 32 vCPUs (Intel Xeon Platinum 8488C).", "PBEsol saddle search and search for lower states, in the DFT code (255 atoms): 375 s on 32 vCPUs (Intel Xeon 6975P-C)."]}